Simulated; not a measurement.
{"series": "Core levels after adsorption of butanal on the close-packed faces of bare metals", "what_changes": "the metal", "about": "These values are gathered from the members' own records, and the series may have further members that aren't given here. A pair of members is compared in the methods that have both. The methods disagree on it if two put it in opposite orders, each by more than any stated margin, and it's otherwise too close to tell if one is within that margin. Signs are counted likewise. A percentage is null where the mean size is within the margin. Agreement between methods doesn't show that they're right.", "quantities": [{"quantity": "O 1s binding energy from the Fermi level, in eV", "methods_and_checks": ["Plane-wave PAW DFT in VASP 6.6.1, as the difference of total energies with and without a core hole, corrected on a surface for the hole's periodic images. Each functional takes the same structure, which r²SCAN+rVV10 in our DFT code relaxed, mostly from a learned potential's proposal. Each element's binding energies are tied to one measured line, so the functionals' agreement on their size shows little, and it's their changes between members that test them. The runs have a frozen core, and on our test molecules r²SCAN's 2p shifts of Al, Si, P and S were on average 6 to 7% larger than all-electron PySCF's, by up to 0.6 eV, and some metals' were off by as large a share or more. A small shift whose initial- and final-state parts nearly cancel can be off by a larger one. A member with unlike atoms of an element gives the sort that its note names. Unless the quantity names an element, that atom can be of another element from one member to the next, as the one that binds comes first. Outside metals each face has its own zero, its vacuum level, so a change of binding energy between faces includes that of their potentials, and spectra wouldn't show it as it stands. Members can differ in their site and coverage, and their own records have the known errors."], "members": [{"member": "bare Co(0001)", "note": "1s of O in butanal, bonded to C, and to 3 Co of the surface; its sort is unchecked against measurements", "r²SCAN": 531.32, "RPBE": 531.41, "PBEsol": 531.61}, {"member": "bare Mo(110)", "note": "1s of O in butanal, bonded to C, and to 2 Mo of the surface; its sort is unchecked against measurements", "r²SCAN": 531.2, "RPBE": 531.24, "PBEsol": 531.42}, {"member": "bare Ru(0001)", "note": "1s of O in butanal, bonded to C, and to 2 Ru of the surface; its sort is unchecked against measurements", "r²SCAN": 530.87, "RPBE": 530.91, "PBEsol": 531.09}, {"member": "bare W(110)", "note": "1s of O in butanal, bonded to C, and to 2 W of the surface; its sort is unchecked against measurements", "r²SCAN": 531.44, "RPBE": 531.5, "PBEsol": 531.67}], "agreement": {"margin": 0.1, "all methods": {"on_each_member's_sign": {"agree": 4, "disagree": 0}, "on_each_pair's_order": {"agree": 5, "disagree": 0, "too_close_to_tell": 1}}, "RPBE against r²SCAN": {"on_each_member's_sign": {"agree": 4, "disagree": 0}, "on_each_pair's_order": {"agree": 5, "disagree": 0, "too_close_to_tell": 1}, "mean_difference": 0.0575, "mean_absolute_difference_as_percent_of_the_mean_size": 0.0, "mean_absolute_difference_in_changes_between_members_as_percent_of_their_mean_size": 9.3}, "PBEsol against r²SCAN": {"on_each_member's_sign": {"agree": 4, "disagree": 0}, "on_each_pair's_order": {"agree": 5, "disagree": 0, "too_close_to_tell": 1}, "mean_difference": 0.24, "mean_absolute_difference_as_percent_of_the_mean_size": 0.0, "mean_absolute_difference_in_changes_between_members_as_percent_of_their_mean_size": 12.0}}}, {"quantity": "shift from free butanal's O bonded to C, in eV", "methods_and_checks": ["Plane-wave PAW DFT in VASP 6.6.1, as the difference of total energies with and without a core hole, corrected on a surface for the hole's periodic images. Each functional takes the same structure, which r²SCAN+rVV10 in our DFT code relaxed, mostly from a learned potential's proposal. Each element's binding energies are tied to one measured line, so the functionals' agreement on their size shows little, and it's their changes between members that test them. The runs have a frozen core, and on our test molecules r²SCAN's 2p shifts of Al, Si, P and S were on average 6 to 7% larger than all-electron PySCF's, by up to 0.6 eV, and some metals' were off by as large a share or more. A small shift whose initial- and final-state parts nearly cancel can be off by a larger one. A member with unlike atoms of an element gives the sort that its note names. Unless the quantity names an element, that atom can be of another element from one member to the next, as the one that binds comes first. Outside metals each face has its own zero, its vacuum level, so a change of binding energy between faces includes that of their potentials, and spectra wouldn't show it as it stands. Members can differ in their site and coverage, and their own records have the known errors."], "members": [{"member": "bare Co(0001)", "note": "1s of O in butanal, bonded to C, and to 3 Co of the surface; counted from free butanal's O bonded to C; its sort is unchecked against measurements", "r²SCAN": -1.86, "RPBE": -1.95, "PBEsol": -1.57}, {"member": "bare Mo(110)", "note": "1s of O in butanal, bonded to C, and to 2 Mo of the surface; counted from free butanal's O bonded to C; its sort is unchecked against measurements", "r²SCAN": -2.36, "RPBE": -2.46, "PBEsol": -2.13}, {"member": "bare Ru(0001)", "note": "1s of O in butanal, bonded to C, and to 2 Ru of the surface; counted from free butanal's O bonded to C; its sort is unchecked against measurements", "r²SCAN": -2.28, "RPBE": -2.37, "PBEsol": -2.02}, {"member": "bare W(110)", "note": "1s of O in butanal, bonded to C, and to 2 W of the surface; counted from free butanal's O bonded to C; its sort is unchecked against measurements", "r²SCAN": -1.84, "RPBE": -1.97, "PBEsol": -1.7}], "agreement": {"margin": 0.1, "all methods": {"on_each_member's_sign": {"agree": 4, "disagree": 0}, "on_each_pair's_order": {"agree": 4, "disagree": 0, "too_close_to_tell": 2}}, "RPBE against r²SCAN": {"on_each_member's_sign": {"agree": 4, "disagree": 0}, "on_each_pair's_order": {"agree": 4, "disagree": 0, "too_close_to_tell": 2}, "mean_difference": -0.103, "mean_absolute_difference_as_percent_of_the_mean_size": 4.9, "mean_absolute_difference_in_changes_between_members_as_percent_of_their_mean_size": 6.6}, "PBEsol against r²SCAN": {"on_each_member's_sign": {"agree": 4, "disagree": 0}, "on_each_pair's_order": {"agree": 4, "disagree": 0, "too_close_to_tell": 2}, "mean_difference": 0.23, "mean_absolute_difference_as_percent_of_the_mean_size": 11.0, "mean_absolute_difference_in_changes_between_members_as_percent_of_their_mean_size": 24.2}}}, {"quantity": "C 1s binding energy from the Fermi level, in eV", "methods_and_checks": ["Plane-wave PAW DFT in VASP 6.6.1, as the difference of total energies with and without a core hole, corrected on a surface for the hole's periodic images. Each functional takes the same structure, which r²SCAN+rVV10 in our DFT code relaxed, mostly from a learned potential's proposal. Each element's binding energies are tied to one measured line, so the functionals' agreement on their size shows little, and it's their changes between members that test them. The runs have a frozen core, and on our test molecules r²SCAN's 2p shifts of Al, Si, P and S were on average 6 to 7% larger than all-electron PySCF's, by up to 0.6 eV, and some metals' were off by as large a share or more. A small shift whose initial- and final-state parts nearly cancel can be off by a larger one. A member with unlike atoms of an element gives the sort that its note names. Unless the quantity names an element, that atom can be of another element from one member to the next, as the one that binds comes first. Outside metals each face has its own zero, its vacuum level, so a change of binding energy between faces includes that of their potentials, and spectra wouldn't show it as it stands. Members can differ in their site and coverage, and their own records have the known errors."], "members": [{"member": "bare Co(0001)", "note": "1s of C in butanal, bonded to H, O and C, and to Co of the surface; its sort is unchecked against measurements", "r²SCAN": 284.63, "RPBE": 284.76, "PBEsol": 284.9}, {"member": "bare Mo(110)", "note": "1s of C in butanal, bonded to H, O and C, and to 2 Mo of the surface; its sort is unchecked against measurements", "r²SCAN": 285.5, "RPBE": 285.52, "PBEsol": 285.64}, {"member": "bare Ru(0001)", "note": "1s of C in butanal, bonded to H, O and C, and to 2 Ru of the surface; its sort is unchecked against measurements", "r²SCAN": 285.54, "RPBE": 285.55, "PBEsol": 285.69}, {"member": "bare W(110)", "note": "1s of C in butanal, bonded to H, O and C, and to 2 W of the surface; its sort is unchecked against measurements", "r²SCAN": 285.74, "RPBE": 285.77, "PBEsol": 285.88}], "agreement": {"margin": 0.1, "all methods": {"on_each_member's_sign": {"agree": 4, "disagree": 0}, "on_each_pair's_order": {"agree": 5, "disagree": 0, "too_close_to_tell": 1}}, "RPBE against r²SCAN": {"on_each_member's_sign": {"agree": 4, "disagree": 0}, "on_each_pair's_order": {"agree": 5, "disagree": 0, "too_close_to_tell": 1}, "mean_difference": 0.0475, "mean_absolute_difference_as_percent_of_the_mean_size": 0.0, "mean_absolute_difference_in_changes_between_members_as_percent_of_their_mean_size": 11.0}, "PBEsol against r²SCAN": {"on_each_member's_sign": {"agree": 4, "disagree": 0}, "on_each_pair's_order": {"agree": 5, "disagree": 0, "too_close_to_tell": 1}, "mean_difference": 0.175, "mean_absolute_difference_as_percent_of_the_mean_size": 0.1, "mean_absolute_difference_in_changes_between_members_as_percent_of_their_mean_size": 11.9}}}, {"quantity": "shift from free butanal's C bonded to H, O and C, in eV", "methods_and_checks": ["Plane-wave PAW DFT in VASP 6.6.1, as the difference of total energies with and without a core hole, corrected on a surface for the hole's periodic images. Each functional takes the same structure, which r²SCAN+rVV10 in our DFT code relaxed, mostly from a learned potential's proposal. Each element's binding energies are tied to one measured line, so the functionals' agreement on their size shows little, and it's their changes between members that test them. The runs have a frozen core, and on our test molecules r²SCAN's 2p shifts of Al, Si, P and S were on average 6 to 7% larger than all-electron PySCF's, by up to 0.6 eV, and some metals' were off by as large a share or more. A small shift whose initial- and final-state parts nearly cancel can be off by a larger one. A member with unlike atoms of an element gives the sort that its note names. Unless the quantity names an element, that atom can be of another element from one member to the next, as the one that binds comes first. Outside metals each face has its own zero, its vacuum level, so a change of binding energy between faces includes that of their potentials, and spectra wouldn't show it as it stands. Members can differ in their site and coverage, and their own records have the known errors."], "members": [{"member": "bare Co(0001)", "note": "1s of C in butanal, bonded to H, O and C, and to Co of the surface; counted from free butanal's C bonded to H, O and C; its sort is unchecked against measurements", "r²SCAN": -4.01, "RPBE": -3.9, "PBEsol": -3.59}, {"member": "bare Mo(110)", "note": "1s of C in butanal, bonded to H, O and C, and to 2 Mo of the surface; counted from free butanal's C bonded to H, O and C; its sort is unchecked against measurements", "r²SCAN": -3.52, "RPBE": -3.48, "PBEsol": -3.21}, {"member": "bare Ru(0001)", "note": "1s of C in butanal, bonded to H, O and C, and to 2 Ru of the surface; counted from free butanal's C bonded to H, O and C; its sort is unchecked against measurements", "r²SCAN": -3.07, "RPBE": -3.03, "PBEsol": -2.73}, {"member": "bare W(110)", "note": "1s of C in butanal, bonded to H, O and C, and to 2 W of the surface; counted from free butanal's C bonded to H, O and C; its sort is unchecked against measurements", "r²SCAN": -3.0, "RPBE": -2.99, "PBEsol": -2.79}], "agreement": {"margin": 0.1, "all methods": {"on_each_member's_sign": {"agree": 4, "disagree": 0}, "on_each_pair's_order": {"agree": 5, "disagree": 0, "too_close_to_tell": 1}}, "RPBE against r²SCAN": {"on_each_member's_sign": {"agree": 4, "disagree": 0}, "on_each_pair's_order": {"agree": 5, "disagree": 0, "too_close_to_tell": 1}, "mean_difference": 0.05, "mean_absolute_difference_as_percent_of_the_mean_size": 1.5, "mean_absolute_difference_in_changes_between_members_as_percent_of_their_mean_size": 8.6}, "PBEsol against r²SCAN": {"on_each_member's_sign": {"agree": 4, "disagree": 0}, "on_each_pair's_order": {"agree": 5, "disagree": 0, "too_close_to_tell": 1}, "mean_difference": 0.32, "mean_absolute_difference_as_percent_of_the_mean_size": 9.4, "mean_absolute_difference_in_changes_between_members_as_percent_of_their_mean_size": 19.0}}}, {"quantity": "shift from free butanal's C bonded to 2 H and 2 C, in eV", "methods_and_checks": ["Plane-wave PAW DFT in VASP 6.6.1, as the difference of total energies with and without a core hole, corrected on a surface for the hole's periodic images. Each functional takes the same structure, which r²SCAN+rVV10 in our DFT code relaxed, mostly from a learned potential's proposal. Each element's binding energies are tied to one measured line, so the functionals' agreement on their size shows little, and it's their changes between members that test them. The runs have a frozen core, and on our test molecules r²SCAN's 2p shifts of Al, Si, P and S were on average 6 to 7% larger than all-electron PySCF's, by up to 0.6 eV, and some metals' were off by as large a share or more. A small shift whose initial- and final-state parts nearly cancel can be off by a larger one. A member with unlike atoms of an element gives the sort that its note names. Unless the quantity names an element, that atom can be of another element from one member to the next, as the one that binds comes first. Outside metals each face has its own zero, its vacuum level, so a change of binding energy between faces includes that of their potentials, and spectra wouldn't show it as it stands. Members can differ in their site and coverage, and their own records have the known errors."], "members": [{"member": "bare Co(0001)", "note": "1s of C in butanal, bonded to 2 H and 2 C; counted from free butanal's C bonded to 2 H and 2 C (the one at 290.87 eV in r²SCAN, 1.52 and 1.52 Å from its heavy neighbours); its own record has a doubt; its sort is unchecked against measurements. With a hole in every cell the work function is under 2 eV, so the species probably draws too many electrons. Of its like atoms that share a line, only the one with the hole gives the shift. They differ in the gas, so a step to another member can include a change of atom.", "r²SCAN": -0.97, "RPBE": -1.01, "PBEsol": -0.91}, {"member": "bare Mo(110)", "note": "1s of C in butanal, bonded to 2 H and 2 C, and to Mo of the surface; counted from free butanal's C bonded to 2 H and 2 C (the one at 291.14 eV in r²SCAN, 1.50 and 1.52 Å from its heavy neighbours); its sort is unchecked against measurements", "r²SCAN": -1.41, "RPBE": -1.53, "PBEsol": -1.33}, {"member": "bare Ru(0001)", "note": "1s of C in butanal, bonded to 2 H and 2 C; counted from free butanal's C bonded to 2 H and 2 C (the one at 291.14 eV in r²SCAN, 1.50 and 1.52 Å from its heavy neighbours); its sort is unchecked against measurements. Of its like atoms that share a line, only the one with the hole gives the shift. They differ in the gas, so a step to another member can include a change of atom.", "r²SCAN": -1.4, "RPBE": -1.49, "PBEsol": -1.33}, {"member": "bare W(110)", "note": "1s of C in butanal, bonded to 2 H and 2 C, and to W of the surface; counted from free butanal's C bonded to 2 H and 2 C (the one at 291.14 eV in r²SCAN, 1.50 and 1.52 Å from its heavy neighbours); its sort is unchecked against measurements", "r²SCAN": -1.08, "RPBE": -1.23, "PBEsol": -1.09}], "agreement": {"margin": 0.1, "all methods": {"on_each_member's_sign": {"agree": 4, "disagree": 0}, "on_each_pair's_order": {"agree": 5, "disagree": 0, "too_close_to_tell": 1}}, "RPBE against r²SCAN": {"on_each_member's_sign": {"agree": 4, "disagree": 0}, "on_each_pair's_order": {"agree": 5, "disagree": 0, "too_close_to_tell": 1}, "mean_difference": -0.1, "mean_absolute_difference_as_percent_of_the_mean_size": 8.2, "mean_absolute_difference_in_changes_between_members_as_percent_of_their_mean_size": 22.0}, "PBEsol against r²SCAN": {"on_each_member's_sign": {"agree": 4, "disagree": 0}, "on_each_pair's_order": {"agree": 5, "disagree": 0, "too_close_to_tell": 1}, "mean_difference": 0.05, "mean_absolute_difference_as_percent_of_the_mean_size": 4.5, "mean_absolute_difference_in_changes_between_members_as_percent_of_their_mean_size": 17.1}}}, {"quantity": "shift from free butanal's C bonded to 3 H and C, in eV", "methods_and_checks": ["Plane-wave PAW DFT in VASP 6.6.1, as the difference of total energies with and without a core hole, corrected on a surface for the hole's periodic images. Each functional takes the same structure, which r²SCAN+rVV10 in our DFT code relaxed, mostly from a learned potential's proposal. Each element's binding energies are tied to one measured line, so the functionals' agreement on their size shows little, and it's their changes between members that test them. The runs have a frozen core, and on our test molecules r²SCAN's 2p shifts of Al, Si, P and S were on average 6 to 7% larger than all-electron PySCF's, by up to 0.6 eV, and some metals' were off by as large a share or more. A small shift whose initial- and final-state parts nearly cancel can be off by a larger one. A member with unlike atoms of an element gives the sort that its note names. Unless the quantity names an element, that atom can be of another element from one member to the next, as the one that binds comes first. Outside metals each face has its own zero, its vacuum level, so a change of binding energy between faces includes that of their potentials, and spectra wouldn't show it as it stands. Members can differ in their site and coverage, and their own records have the known errors."], "members": [{"member": "bare Co(0001)", "note": "1s of C in butanal, bonded to 3 H and C; counted from free butanal's C bonded to 3 H and C; its own record has a doubt; its sort is unchecked against measurements. With a hole in every cell the work function is under 2 eV, so the species probably draws too many electrons.", "r²SCAN": -0.34, "RPBE": -0.5, "PBEsol": -0.35}, {"member": "bare Mo(110)", "note": "1s of C in butanal, bonded to 3 H and C; counted from free butanal's C bonded to 3 H and C; its own record has a doubt; its sort is unchecked against measurements. With a hole in every cell the work function is under 2 eV, so the species probably draws too many electrons.", "r²SCAN": -1.06, "RPBE": -1.15, "PBEsol": -1.04}, {"member": "bare Ru(0001)", "note": "1s of C in butanal, bonded to 3 H and C; counted from free butanal's C bonded to 3 H and C; its own record has a doubt; its sort is unchecked against measurements. With a hole in every cell the work function is under 2 eV, so the species probably draws too many electrons.", "r²SCAN": -0.81, "RPBE": -0.9, "PBEsol": -0.82}, {"member": "bare W(110)", "note": "1s of C in butanal, bonded to 3 H and C; counted from free butanal's C bonded to 3 H and C; its own record has a doubt; its sort is unchecked against measurements. With a hole in every cell the work function is under 2 eV, so the species probably draws too many electrons.", "r²SCAN": -0.82, "RPBE": -0.93, "PBEsol": -0.88}], "agreement": {"margin": 0.1, "all methods": {"on_each_member's_sign": {"agree": 4, "disagree": 0}, "on_each_pair's_order": {"agree": 5, "disagree": 0, "too_close_to_tell": 1}}, "RPBE against r²SCAN": {"on_each_member's_sign": {"agree": 4, "disagree": 0}, "on_each_pair's_order": {"agree": 5, "disagree": 0, "too_close_to_tell": 1}, "mean_difference": -0.112, "mean_absolute_difference_as_percent_of_the_mean_size": 14.9, "mean_absolute_difference_in_changes_between_members_as_percent_of_their_mean_size": 10.6}, "PBEsol against r²SCAN": {"on_each_member's_sign": {"agree": 4, "disagree": 0}, "on_each_pair's_order": {"agree": 5, "disagree": 0, "too_close_to_tell": 1}, "mean_difference": -0.015, "mean_absolute_difference_as_percent_of_the_mean_size": 3.3, "mean_absolute_difference_in_changes_between_members_as_percent_of_their_mean_size": 11.1}}}, {"quantity": "shift from the substrate's own line, of a surface atom that the species has changed, in eV", "methods_and_checks": ["Plane-wave PAW DFT in VASP 6.6.1, as the difference of total energies with and without a core hole, corrected on a surface for the hole's periodic images. Each functional takes the same structure, which r²SCAN+rVV10 in our DFT code relaxed, mostly from a learned potential's proposal. Each element's binding energies are tied to one measured line, so the functionals' agreement on their size shows little, and it's their changes between members that test them. The runs have a frozen core, and on our test molecules r²SCAN's 2p shifts of Al, Si, P and S were on average 6 to 7% larger than all-electron PySCF's, by up to 0.6 eV, and some metals' were off by as large a share or more. A small shift whose initial- and final-state parts nearly cancel can be off by a larger one. A member with unlike atoms of an element gives the sort that its note names. Unless the quantity names an element, that atom can be of another element from one member to the next, as the one that binds comes first. Outside metals each face has its own zero, its vacuum level, so a change of binding energy between faces includes that of their potentials, and spectra wouldn't show it as it stands. Members can differ in their site and coverage, and their own records have the known errors."], "members": [{"member": "bare Co(0001)", "note": "2p3/2 of surface Co bonded to 9 Co, and to C and O of the species; its own record has a doubt; its sort is unchecked against measurements", "r²SCAN": 0.01, "RPBE": 0.0, "PBEsol": -0.02}, {"member": "bare Mo(110)", "note": "3d5/2 of surface Mo bonded to 10 Mo, and to O of the species; its sort is unchecked against measurements", "r²SCAN": -0.03, "RPBE": -0.05, "PBEsol": -0.04}, {"member": "bare Ru(0001)", "note": "3d5/2 of surface Ru bonded to 9 Ru, and to O of the species; its sort is unchecked against measurements", "r²SCAN": -0.16, "RPBE": -0.16, "PBEsol": -0.14}, {"member": "bare W(110)", "note": "4f7/2 of surface W bonded to 10 W, and to O of the species; its sort is unchecked against measurements", "r²SCAN": -0.01, "RPBE": -0.01, "PBEsol": 0.01}], "agreement": {"margin": 0.1, "all methods": {"on_each_member's_sign": {"agree": 1, "disagree": 0, "too_close_to_tell": 3}, "on_each_pair's_order": {"agree": 2, "disagree": 0, "too_close_to_tell": 4}}, "RPBE against r²SCAN": {"on_each_member's_sign": {"agree": 1, "disagree": 0, "too_close_to_tell": 3}, "on_each_pair's_order": {"agree": 3, "disagree": 0, "too_close_to_tell": 3}, "mean_difference": -0.0075, "mean_absolute_difference_as_percent_of_the_mean_size": null, "mean_absolute_difference_in_changes_between_members_as_percent_of_their_mean_size": null}, "PBEsol against r²SCAN": {"on_each_member's_sign": {"agree": 1, "disagree": 0, "too_close_to_tell": 3}, "on_each_pair's_order": {"agree": 2, "disagree": 0, "too_close_to_tell": 4}, "mean_difference": 0.0, "mean_absolute_difference_as_percent_of_the_mean_size": null, "mean_absolute_difference_in_changes_between_members_as_percent_of_their_mean_size": null}}}]}